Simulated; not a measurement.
{"formula": "Sr6IrPd", "space_group": "C2/m", "property": "Mössbauer parameters", "of": {"nucleus": "193Ir"}, "method": {"name": "r²SCAN+rVV10", "program": "dft", "known_error": "These runs use's own PAW data, which differ from the ground state's."}, "notes": ["Spin–orbit coupling is left out, which can move the gradients at and beside Ir. In our tests it moved some heavy elements' by next to nothing, and Bi's in Bi₂Se₃ by over half."], "values": {"sites": {"Ir": {"isomer_shift_mm_per_s": 2.84, "quadrupole_splitting_mm_per_s": 0.27, "Vzz_1e21_V_per_m2": 1.59, "asymmetry": 0.72, "Vzz_axis": "at 43° to its shortest bond (to Sr)"}}}, "structure": {"cell": {"a": 7.417, "b": 12.713, "c": 7.407, "beta": 107.28}, "sites": [["Sr", "4i", 0.2482, 0, 0.7574], ["Sr", "8j", 0.2398, 0.1574, 0.245], ["Ir", "2a", 0, 0, 0], ["Pd", "2d", 0, 0.5, 0.5]], "relaxed_in": "r²SCAN+rVV10", "starting_structure": "a calculated one from the Alexandria database"}, "ground_state": {"method": "r²SCAN+rVV10", "program": "dft", "energy_above_hull_meV_per_atom": 36, "magnetic_order": null}, "notes_on_the_results": {"notes": ["The parameters are for atoms at rest. Velocities are for the γ ray of 73 keV. The splitting has the sign of eQVzz, for the ground level's tabulated quadrupole moment Q of +751 mb (Stone, IAEA, INDC(NDS)-0833, 2021).", "At Ir, a coarser mesh of k-points changes the quadrupole splitting by 0.02 mm/s.", "By Löwdin's projections in the DFT code, Ir's d orbitals hold 8.39 electrons, and dxy + dx²−y² − (dxz + dyz)/2 − dz² is −0.01, with z along the axis of Vzz. These counts move charge from anions to cations, so they compare only between sites with like neighbours, and to about 0.03 electron. A positive imbalance makes Vzz more positive, but uneven p orbitals, which aren't counted, often outweigh it.", "The isomer shift is against Ir metal, from the density at the nucleus by a straight line that is fitted to the measured shifts of 7 sites. So few sites make the known error itself unsure, and five of them are complex ions, which we calculated in salts of our own choice."]}, "run_times": {"this_property": ["r²SCAN+rVV10 single point with electric field gradients (8 atoms, 11×11×11 k-mesh): 89 s on 16 vCPUs (Intel Xeon).", "r²SCAN+rVV10 single point with electric field gradients on a coarser k-mesh as a check (8 atoms, 576 k-points): 1.9 min on 4 vCPUs (Intel Xeon).", "r²SCAN+rVV10 single point (8 atoms, 288 k-points): 18 s on 16 vCPUs (AMD EPYC).", "Together these used 36 vCPU-minutes."]}}